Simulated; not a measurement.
{"formula": "ZrSnF6", "space_group": "P2/c", "property": "point defect", "of": {"defect": "S on F's site", "site": ["F", "4g", 0.2351, 0.3075, 0.4157]}, "method": {"name": "r²SCAN+rVV10 supercell at one k-point, searched from several starting structures in PBEsol, relaxed in VASP, given its energies by single points in our DFT code, corrected for its size, and set against HSE06's band edges", "program": "VASP 6.6.1 for the supercells' structures, with our DFT code for their energies, our DFT code for the band edges and the permittivity, and pydefect 0.10.1 for the correction", "known_error": "Twenty-four acceptors' levels were 0.26 eV from measured ones on average, and mostly too deep; formation energies were 0.5 eV off for Schottky and Frenkel pairs, nearly all in halides, and a like calculation of neutral oxygen vacancies was 0.8 eV off. All those tests but the oxygen vacancies' had VASP's energies for the supercells, and not our DFT code's. The cells weren't relaxed again in our DFT code, which would usually change the energies only slightly. A capture's relaxation and emission peak are more sensitive to that."}, "notes": ["Charges from +3 to −1 were calculated, in a supercell of 96 atoms whose images lie 10.3 Å apart. There, at one mean-value k-point, away from Γ, VASP relaxed 17 defect structures with PBEsol, and then, with r²SCAN+rVV10, the best at each charge that the defect held. A relaxation stops, often at its first step in the second functional, once it is predicted to gain under 4 meV more in the first or 8 meV in the second, and that gain is counted. One that runs out of steps may have up to 50 meV left. The size correction (after Kumagai and Oba) uses a static permittivity of 10 to 26 by axis. Of three sites it is on the one that is lowest at a charge of −1, by 0.00 and 0.13 eV in PBEsol. Its other charges were started only there, and on another site its levels may differ.", "The remaining notes are on the crystal's structure and ground state.", "The gap of a halide in r²SCAN+rVV10 is typically 25 to 35% too narrow, by our tests."], "caution": "Some of these results are doubtful; see the notes after them.", "structure": {"cell": {"a": 6.614, "b": 5.128, "c": 7.319, "beta": 120.01}, "sites": [["Zr", "2e", 0, 0.02, 0.25], ["Sn", "2f", 0.5, 0.5294, 0.25], ["F", "4g", 0.1074, 0.1955, 0.0262], ["F", "4g", 0.2351, 0.3075, 0.4157], ["F", "4g", 0.3083, 0.1689, 0.8099]], "relaxed_in": "r²SCAN+rVV10", "starting_structure": "a measured one from the Crystallography Open Database"}, "values": {"host_band_gap_eV": 5.03, "stable_charges": [3, 1, 0, -1], "further_charges_may_be_stable": true, "transition_levels": [{"charges": "+3/+1", "above_valence_band_eV": 1.48, "below_conduction_band_eV": 3.55}, {"charges": "+1/0", "above_valence_band_eV": 1.75, "below_conduction_band_eV": 3.28}, {"charges": "0/-1", "above_valence_band_eV": 1.95, "below_conduction_band_eV": 3.08}], "formation_energy_with_fermi_level_at_valence_band_top_eV": {"+3": null, "+2": -0.72, "+1": null, "0": 2.45, "-1": 4.4}, "formation_energy_with_fermi_level_in_mid_gap_eV": 1.88, "growth_for_these_energies": {"favours_the_defect": "most", "chemical_potentials_from_elements_at_0_K_eV": {"S": -0.44, "F": -3.34}, "in_equilibrium_with": ["solid ZrF₄ from the Materials Project", "solid SnS₂ from the Materials Project"]}, "unpaired_electrons": {"+3": null, "+1": null, "0": 1, "-1": 0}, "capture_of_a_carrier": {"charge_before": 0, "captures": "electron", "zero_phonon_line_eV": 3.08, "relaxation_energy_eV": 1.29, "mean_phonon_energy_meV": 49, "huang_rhys_factor": 26.4, "classical_barrier_to_nonradiative_capture_eV": 0.62, "emission_peak_if_radiative_eV": 1.79, "emission_width_at_300_K_eV": 0.69}}, "ground_state": {"method": "r²SCAN+rVV10", "program": "our DFT code", "energy_above_hull_meV_per_atom": 0, "magnetic_order": "none"}, "notes_on_the_results": {"notes": ["Aligned by the mean electrostatic potential, HSE06's valence-band top lies 0.45 eV below r²SCAN+rVV10's, and its conduction-band bottom 0.35 eV above r²SCAN+rVV10's, whose gap is 4.23 eV with the supercell's settings. These values leave out spin–orbit coupling, which narrows the ground state's gap by 0.04 eV. Unless it is said below, a deep level stays put while those edges move, so its depth changes by that edge's shift.", "The formation energies and levels are from single points in our DFT code with r²SCAN+rVV10, at the same k-point, on the structures that VASP relaxed: the perfect cell's and the defect's at charges of +3, +2, +1, 0 and −1. The elements' energies are our DFT code's too, as the chemical potentials are. The structures, the spins, the orbitals that decide which states count and the relaxation that follows a capture are VASP's. So are r²SCAN's own gap and band edges above, and the energy by which the perfect crystal traps a carrier, which therefore compares only roughly with the energies here.", "The level (+3/+1) takes more than one electron at once, but there the charge +2 lies 0.05 eV higher, so near that a negative U isn't shown.", "At a charge of −1, it has 1 Zr at 2.48 Å, 2 Sn at 2.57 to 2.62 Å and 5 F at 2.75 to 2.91 Å, where F had 1 Zr at 2.04 Å, 1 Sn at 2.34 Å and 5 F at 2.57 to 2.92 Å, and lies 0.7 Å off the site. At a charge of 0, with one unpaired electron and 76% of the atoms' spin on one Sn and one S, it has 2 Sn at 2.49 to 2.61 Å, 2 Zr at 2.55 to 3.33 Å and 5 F at 2.73 to 3.00 Å, where F had 1 Zr at 2.04 Å, 1 Sn at 2.34 Å and 5 F at 2.57 to 2.92 Å, and lies 0.6 Å off the site. At a charge of +1, it has 2 Sn at 2.33 to 2.67 Å, 1 Zr at 2.61 Å and 3 F at 2.71 to 2.83 Å, where F had 1 Zr at 2.04 Å, 1 Sn at 2.34 Å and 3 F at 2.57 to 2.92 Å, and lies 0.6 Å off the site. At a charge of +3, it has 2 Sn at 2.43 Å, 4 F at 2.68 to 2.91 Å and 1 Zr at 2.74 Å, where F had 1 Zr at 2.04 Å, 1 Sn at 2.34 Å and 4 F at 2.60 to 2.92 Å, and lies 0.7 Å off the site, and 4 F atoms have moved 0.7 to 0.9 Å off their sites.", "At a charge of 0 the defect can capture an electron from the conduction-band bottom, which frees 3.08 eV. The atoms then move, by 4.4 amu^½ Å in mass-weighted distance, and give 1.29 eV to phonons, so the emission peaks at 1.79 eV. Of that relaxation, 0.44 eV is the correction for the cell's size, mostly for the ions' polarisation beyond it. The motion and its forces are only those within the cell. By the forces that set off that motion, the phonons' mean energy is 49 meV, and so the Huang–Rhys factor is 26. That makes the band 0.59 eV wide at half its height in the cold, and 0.69 eV at 300 K. The two states' parabolas cross 0.62 eV up, which is the classical barrier to capture without light. Any error in HSE06's gap passes into these energies. Stiff modes rule the phonons' mean energy, so the Huang–Rhys factor is a lower bound. The electron is taken from its band's edge, though by this method it first traps itself in this crystal, by 1.06 eV, which would lower the zero-phonon line by as much. In our tests in GaN, this method's emission peaks were 0.15 to 0.9 eV too low.", "F₂ is taken as no richer than at 1000 K and 1 bar, and all else is at 0 K. With the Fermi level near enough to the valence-band top, or less than 0.63 eV below the conduction-band bottom, its energy is below zero, so it would form until it had pushed the Fermi level back. The supercell's shape and volume were held, and the strain around this S reaches its images, so the formation energies may be too high or too low.", "The charge 0 is stable by only 0.10 eV, which is within this method's error, so it may not be stable at all. No charge more positive than +3 was calculated, though it may reach one, so a level may be missing, and the formation energy too high. Only the nearest neighbours are listed, so longer bonds may be left out. HSE06 often makes so wide a gap too narrow, by a few tenths of an eV or, in the widest, by over 2 eV, so levels may lie further from one edge or both than is given, and one just inside the true gap may be missed. The edges' error also passes into the formation energies of charged states, and of those with a shallow or localised carrier.", "With two or more holes, this defect may have a lower structure than the search found, since the atoms around it can then bond or move in more ways than were tried. So the values that this is likeliest to change aren't given, and the others are for the structures that were found.", "The remaining notes are on the crystal's structure and ground state.", "Only estimates put some other structures of this formula higher, so one may still be lower. They rest partly on a stored DFT result in our DFT code's r²SCAN, shifted by a fit to the scale of our DFT code's r²SCAN+rVV10, and partly on a structure that a learned potential relaxed, and DFT didn't."]}, "run_times": {"this_property": ["Our DFT code, r²SCAN single point (16 atoms, 48 k-points): 8 s on 4 vCPUs (AMD EPYC).", "Our DFT code, r²SCAN single point (16 atoms, 180 k-points): 6 s on 16 vCPUs (AMD EPYC).", "Our DFT code, r²SCAN single point with band energies (16 atoms, 48 k-points, bands at 103 k-points): 12 s on 16 vCPUs (Intel Xeon).", "Our DFT code, r²SCAN single point with band energies, 2 runs (16 atoms, 48 k-points): 11 s (bands at 18 k-points) and 12 s (bands at 33 k-points) on 4 vCPUs (AMD EPYC).", "Our DFT code, HSE06 single point with band energies (16 atoms, 30 k-points, bands at 2 k-points): 53 s on 16 vCPUs (AMD EPYC).", "Our DFT code, r²SCAN single point with band energies (16 atoms, 96 k-points, bands at 4 k-points): 9 s on 4 vCPUs (AMD EPYC).", "Our DFT code, r²SCAN DFPT Γ-point phonons, permittivity and Born charges with their ground state (16 atoms, 48 k-points, further k-points of its own for the field's response): 30 s on 16 vCPUs (AMD EPYC).", "pydefect, finite-size charge corrections, 20 runs: 2 s each on 4 vCPUs (Intel Xeon), summing to 40 s.", "Our DFT code, r²SCAN+rVV10 single point, 6 runs (96 atoms, 1 k-point): from 39 s (charged cell) to 94 s (spin-polarised) on 4 vCPUs (Intel Xeon), summing to 5.8 min.", "Our DFT code, r²SCAN+rVV10 single point with band energies (16 atoms, 96 k-points, bands at 4 k-points): 24 s on 4 vCPUs (Intel Xeon).", "Its runs, timed or not, include those on the perfect crystal, and any on an element, but not those behind its hull of competing phases."]}}